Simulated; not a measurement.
{"formula": "HfS2", "space_group": "R-3m", "property": "point defect", "of": {"defect": "O on S's site", "site": ["S", "6c", 0, 0, 0.2106]}, "method": {"name": "HSE06 supercell at one k-point, with the atoms held where r²SCAN+rVV10 left them after a search in PBEsol, and corrected for its size", "program": "VASP 6.6.1, with our DFT code for the band gap and the permittivities, and pydefect 0.10.1 for the correction", "known_error": "This sort of defect wasn't checked systematically, but donors' levels deeper than 0.1 eV were 0.3 eV from measured ones on average, and anion vacancies' 0.5 eV."}, "notes": ["Charges from +2 to −2 were calculated, in a supercell of 48 atoms whose images lie 9.6 Å apart. There, at one mean-value k-point, away from Γ, VASP relaxed 16 defect structures with PBEsol, and then, with r²SCAN+rVV10, the best at each charge that the defect held. A relaxation stops, often at its first step in the second functional, once it is predicted to gain under 4 meV more in the first or 8 meV in the second, and that gain is counted. One that runs out of steps may have up to 50 meV left. The size correction (after Kumagai and Oba) uses a static permittivity of 5 to 36 by axis. Of two sites it is on the one that is lowest at a charge of 0, by 0.03 eV in PBEsol. Its other charges were started only there, and on another site its levels may differ.", "VASP then ran HSE06 on one of the defect's structures and on the perfect cell, with the atoms held. Those are the states that were stable in r²SCAN or might become so, and the hybrid hasn't tested any other charge. The valence-band top is the perfect cell's highest level, moved by r²SCAN's step from its k-point to the true top, and the gap of 1.8 eV is HSE06's by our DFT code. These values leave out spin–orbit coupling, which hardly changes the ground state's gap.", "An electron that might trap itself beside it wasn't sought. Only the nearest neighbours are listed, so longer bonds may be left out.", "The remaining notes are on the crystal's structure and ground state.", "The gap in r²SCAN+rVV10 is typically 20 to 30% too narrow, by our tests."], "structure": {"cell": {"a": 3.632, "c": 35.655}, "sites": [["Hf", "6c", 0, 0, 0.0824], ["S", "6c", 0, 0, 0.2106], ["S", "6c", 0, 0, 0.3755]], "relaxed_in": "r²SCAN+rVV10", "starting_structure": "a calculated one from the Alexandria database"}, "values": {"host_band_gap_eV": 1.82, "stable_charges": [0], "transition_levels": []}, "ground_state": {"method": "r²SCAN+rVV10", "program": "our DFT code", "energy_above_hull_meV_per_atom": 0, "magnetic_order": "none"}, "notes_on_the_results": {"notes": ["The defect is neutral at every Fermi level, with no level found in the gap. No positive state was found to be stable in the gap. No negative state was found to be stable in the gap.", "Counting from the valence-band top, the study from r²SCAN+rVV10's energies, in the same gap, has no level in the gap.", "At a charge of 0, it has 3 Hf at 2.10 Å, where S had 3 Hf at 2.54 Å, and lies 0.7 Å off the site."]}, "run_times": {"this_property": ["Our DFT code, r²SCAN single point, 2 runs (6 atoms): 6 s (100 k-points) and 9 s (338 k-points) on 4 vCPUs (AMD EPYC).", "Our DFT code, r²SCAN single point with band energies, 4 runs (6 atoms): from 6 s (100 k-points, bands at 39 k-points) to 9 s (100 k-points, bands at 61 k-points) on 4 vCPUs (AMD EPYC), summing to 29 s.", "Our DFT code, HSE06 single point with band energies, 2 runs (6 atoms, 128 k-points): 23 s (bands at 1 k-point) and 40 s (bands at 2 k-points) on 16 vCPUs (AMD EPYC).", "Our DFT code, r²SCAN DFPT Γ-point phonons, permittivity and Born charges with their ground state (6 atoms, 128 k-points, further k-points of its own for the field's response): 25 s on 16 vCPUs (AMD EPYC).", "pydefect, finite-size charge corrections, 20 runs: 2 to 4 s each on 4 vCPUs (AMD EPYC), summing to 65 s.", "Its runs, timed or not, include those on the perfect crystal, and the semilocal search for the defect's structures."]}}